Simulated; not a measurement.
{"material": "Pm-3m LaPb₃(110) on P6/mmm LaGa₂(10-11)", "family": "joints between two conductors", "design": {"substrate": "LaGa2", "film": "LaPb3", "fit": 1}, "method": "One abrupt interface between two stoichiometric slabs in vacuum, at 0 K, with the film strained to the substrate. Indices are on the axes of each space group's standard setting. Each crystal was relaxed beforehand in r²SCAN+rVV10 in VASP. The learned potential PET-MAD ranked its faces and endings, and with D3 chose the arrangement, and but for magnetic metals and some other magnets set the film's thinning and inner displacements and each slab's far face, which DFT holds as they are. r²SCAN+rVV10 in our DFT code (PAW, 480 eV, dipole correction) relaxed up to 6 Å on each side of the interface, and the same atoms of each slab alone, for up to three pairs of endings. The values are those of the pair with the highest work of separation less the cost of its two cuts, which is the potential's less what the bare slabs gain in DFT.", "check_against_measurements": {"summary": "The works were compared with published values for 30 pairs. The 6 pairs of solid elements, whose values rest on estimated surface energies, were 0.27 J/m² off (root mean square), but the 24 of a metal on a carbide, nitride or boride, mostly measured as liquid drops and then raised by 28% (the median by which the solid metals' calculated surface energies exceed their liquids' measured surface tensions), were 1.3 J/m² too high on average, and their differences hardly beat predicting none (1.15 against 1.26 J/m²). The work functions of 41 faces, nearly all of elements, were 0.31 eV off, and 0.11 eV too low on average. Works between other compounds, and the distance, are unchecked. About a fifth of the library was added after this comparison: most of its magnets, ordered alloys and semimetals, every crystal of over 24 atoms, and those with Pr, Nd or a noble gas.", "properties": {"work of separation": {"bar": "missed, with an error in a change of 1.18 J/m², against a bar of 0.45 and 1.44 for predicting no change", "least_change_taken_as_resolved": "1.45 J/m²"}, "contact potential": {"bar": "missed, with an error in a change of 0.41 eV, against a bar of 0.30 and 0.82 for predicting no change", "least_change_taken_as_resolved": "0.45 eV"}}}, "warnings": ["Nothing tests how far the two crystals would react in time, or whether this interface could be grown. Other faces, endings or oxygen contents can give very different values."], "caution": "Some of these results are doubtful; see the notes after them.", "substrate": {"formula": "LaGa2", "space_group": "P6/mmm", "lattice_lengths_A": [4.283, 4.283, 4.457], "face": "(10-11)", "cells_in_the_ending": 1, "outer_planes_before_relaxing": "Ga, La at 0.5 Å, Ga at 1.0 Å, Ga at 2.9 Å", "on_the_relaxed_bare_face": "each element's outermost atom lies at a depth of 0.0 Å for Ga and 0.3 Å for La", "bare_work_function_eV": 3.69}, "film": {"formula": "LaPb3", "space_group": "Pm-3m", "lattice_lengths_A": [4.921, 4.921, 4.921], "face": "(110)", "cells_in_the_ending": 1, "outer_planes_before_relaxing": "Pb, LaPb at 1.7 Å (the cut goes through a plane of Pb₂, and leaves it partly filled, with Pb)", "on_the_relaxed_bare_face": "each element's outermost atom lies at a depth of 0.0 Å for Pb and 1.6 Å for La", "note": "The lattice lengths are the unstrained crystal's, and the bare levels the strained film's.", "bare_work_function_eV": 3.89}, "fit": "3 cells of LaPb₃(110) on 4 of LaGa₂(10-11), with [1-11] along [1-210], in 99.3 Å² and 108 atoms; the film is strained by +0.5% and −3.8% in the plane and +2.3% along its normal", "values": {"work_of_separation_J_per_m2": 1.41, "shortest_distance_across_A": 2.75, "contact_potential_eV": 0.2}, "standard_errors": {"work_of_separation_J_per_m2": 0.06, "contact_potential_eV": 0.31, "shortest_distance_across_A": 0.04}, "definitions": {"work_of_separation_J_per_m2": "The energy to part the interface into two relaxed slabs, with the film still strained.", "shortest_distance_across_A": "The shortest distance between an atom of the substrate and one of the film.", "contact_potential_eV": "The film's work function less the substrate's, on the bare faces that join.", "standard_errors": "Rough allowances for tied endings, a field in a slab, charge in r²SCAN's bands or a semimetal's gap on the k-mesh. They aren't statistical, and leave out the method's own error."}, "search": ["the learned potential PET-MAD, with D3's dispersion, relaxed 32 placings of 3 pairs of endings, and has a work of separation of 1.43 J/m² for this one", "LaGa₂ ends, before relaxing and in one cell of its face, in Ga, La at 0.5 Å, Ga at 1.0 Å, Ga at 2.9 Å", "LaPb₃ ends, before relaxing and in one cell of its face, in Pb, LaPb at 1.7 Å (the cut goes through a plane of Pb₂, and leaves it partly filled, with Pb)"], "other_endings": ["in the same DFT with LaPb₃ ending in Pb₂, LaPb at 1.7 Å, which ranks 0.06 J/m² behind: contact potential +0.32 eV and work of separation 1.35 J/m², with a bare work function of 4.01 eV for LaPb₃ and Pb–Ga nearest across (its joined cell's furthest atom, of Pb, moved 0.73 Å)", "in the same DFT with LaPb₃ ending in LaPb, Pb₂ at 1.7 Å, which ranks 0.13 J/m² behind: contact potential −0.42 eV and work of separation 1.29 J/m², with a bare work function of 3.27 eV for LaPb₃ and Pb–Ga nearest across (its joined cell's furthest atom, of Pb, moved 0.51 Å)", "another pair of endings ties with the first, in this ranking or in the potential's alone, so its values could have come first"], "bonding": "shortest distance across 2.75 Å (Pb–Ga, the film's atom first); contacts within 1.17 times their covalent radii and 0.7 Å of both atoms' shortest: Pb–Ga 8.1 per nm² at 2.75–3.12 Å, Pb–La 6.0 per nm² at 3.26–3.77 Å, La–Ga 2.0 per nm² at 3.38–3.49 Å", "structure": {"cell_A": [[-8.566, 0.0, 0.0], [0.0, -11.597, 0.0], [0.0, 0.0, 40.32]], "symbols": "Ga La Ga Ga La Ga Ga La Ga Ga La Ga Ga La Ga Ga La Ga Ga La Ga Ga La Ga Ga La Ga Ga La Ga Ga La Ga Ga La Ga Ga La Ga Ga La Ga Ga La Ga Ga La Ga Ga La Ga Ga La Ga Ga La Ga Ga La Ga Pb La Pb Pb Pb La Pb Pb Pb La Pb Pb Pb La Pb Pb Pb La Pb Pb Pb La Pb Pb Pb La Pb Pb Pb La Pb Pb Pb La Pb Pb Pb La Pb Pb Pb La Pb Pb Pb La Pb Pb", "substrate_atoms": 60, "positions_from_the_learned_potential_A": [[-4.29, -1.69, 6.57], [-6.43, -3.9, 6.81], [-6.43, -0.6, 7.22], [-4.29, -4.64, 9.08], [-4.28, -1.33, 9.73], [-6.43, -3.83, 10.06], [-6.42, -2.24, 11.98], [-4.28, -4.75, 12.46], [-4.28, -1.45, 12.93], [-6.41, -5.56, 14.73], [-6.39, -2.34, 15.22], [-4.28, -5.01, 15.88], [-4.28, -3.11, 17.48], [-6.49, -5.61, 18.06], [-6.44, -2.17, 18.4], [-0.01, -1.69, 6.57], [-2.15, -3.9, 6.81], [-2.15, -0.6, 7.22], [-0.01, -4.64, 9.08], [-8.56, -1.33, 9.73], [-2.15, -3.83, 10.06], [-2.14, -2.24, 11.98], [-0.0, -4.75, 12.46], [-8.57, -1.45, 12.93], [-2.16, -5.58, 14.74], [-2.18, -2.33, 15.25], [-0.01, -4.99, 15.77], [-0.02, -3.03, 17.26], [-2.07, -5.63, 18.17], [-2.17, -2.17, 18.56], [-2.15, -7.49, 6.57], [-4.29, -9.7, 6.81], [-4.29, -6.4, 7.22], [-2.15, -10.43, 9.08], [-2.14, -7.13, 9.73], [-4.29, -9.63, 10.06], [-4.28, -8.04, 11.98], [-2.14, -10.54, 12.46], [-2.14, -7.25, 12.93], [-4.29, -11.41, 14.84], [-4.31, -8.15, 15.31], [-2.14, -10.69, 15.81], [-2.1, -8.81, 17.46], [-4.31, -11.53, 18.23], [-4.26, -8.27, 18.59], [-6.43, -7.49, 6.57], [-0.0, -9.7, 6.81], [-0.01, -6.4, 7.22], [-6.43, -10.43, 9.08], [-6.42, -7.13, 9.73], [-0.01, -9.63, 10.06], [-0.0, -8.04, 11.98], [-6.42, -10.54, 12.46], [-6.42, -7.25, 12.93], [-8.56, -11.38, 14.78], [-8.52, -8.15, 15.31], [-6.43, -10.61, 15.8], [-6.46, -9.03, 17.79], [-8.54, -11.55, 18.12], [-0.01, -8.01, 18.75], [-1.81, -4.44, 33.75], [-1.79, -7.35, 32.09], [-7.51, -5.34, 32.68], [-4.59, -6.37, 30.47], [-1.64, -4.31, 30.59], [-7.49, -5.39, 28.74], [-1.77, -7.32, 28.71], [-1.75, -4.41, 27.0], [-4.61, -6.34, 27.0], [-1.71, -7.33, 25.23], [-7.52, -5.37, 25.33], [-4.51, -6.29, 23.65], [-1.83, -4.36, 23.5], [-7.38, -5.47, 22.05], [-1.61, -7.18, 21.51], [-4.42, -6.17, 20.49], [-4.66, -0.58, 33.75], [-4.64, -3.48, 32.09], [-1.8, -1.47, 32.68], [-7.44, -2.5, 30.47], [-4.49, -0.44, 30.59], [-1.78, -1.52, 28.74], [-4.62, -3.46, 28.71], [-4.61, -0.54, 27.0], [-7.46, -2.47, 27.0], [-4.69, -3.39, 25.26], [-1.77, -1.52, 25.25], [-7.4, -2.4, 23.33], [-4.7, -0.6, 23.3], [-1.82, -1.44, 21.81], [-4.72, -3.02, 20.6], [-0.02, -3.41, 19.98], [-7.52, -8.31, 33.75], [-7.5, -11.21, 32.09], [-4.65, -9.21, 32.68], [-1.73, -10.23, 30.47], [-7.35, -8.17, 30.59], [-4.64, -9.26, 28.74], [-7.48, -11.19, 28.71], [-7.46, -8.27, 27.0], [-1.75, -10.2, 27.0], [-7.47, -11.22, 25.21], [-4.62, -9.3, 25.27], [-1.73, -10.18, 23.51], [-7.5, -8.43, 23.44], [-4.65, -9.17, 21.91], [-7.36, -11.24, 21.38], [-1.98, -9.99, 20.16]], "relaxed_positions_A": [[-4.29, -1.69, 6.57], [-6.43, -3.9, 6.81], [-6.43, -0.6, 7.22], [-4.29, -4.64, 9.08], [-4.28, -1.33, 9.73], [-6.43, -3.83, 10.06], [-6.42, -2.24, 11.98], [-4.28, -4.75, 12.46], [-4.28, -1.45, 12.93], [-6.42, -5.66, 14.81], [-6.39, -2.36, 15.28], [-4.28, -4.92, 15.78], [-4.27, -3.27, 17.58], [-6.49, -5.7, 18.13], [-6.41, -2.23, 18.48], [-0.01, -1.69, 6.57], [-2.15, -3.9, 6.81], [-2.15, -0.6, 7.22], [-0.01, -4.64, 9.08], [-8.56, -1.33, 9.73], [-2.15, -3.83, 10.06], [-2.14, -2.24, 11.98], [0.0, -4.75, 12.46], [-8.57, -1.45, 12.93], [-2.15, -5.7, 14.84], [-2.19, -2.35, 15.31], [-0.0, -4.96, 15.75], [-0.01, -3.1, 17.33], [-2.05, -5.73, 18.19], [-2.18, -2.23, 18.61], [-2.15, -7.49, 6.57], [-4.29, -9.7, 6.81], [-4.29, -6.4, 7.22], [-2.15, -10.43, 9.08], [-2.14, -7.13, 9.73], [-4.29, -9.63, 10.06], [-4.28, -8.04, 11.98], [-2.14, -10.54, 12.46], [-2.14, -7.25, 12.93], [-4.29, -11.43, 14.84], [-4.32, -8.18, 15.33], [-2.14, -10.73, 15.84], [-2.12, -8.89, 17.49], [-4.29, -11.58, 18.24], [-4.28, -8.28, 18.63], [-6.43, -7.49, 6.57], [-0.0, -9.7, 6.81], [-0.01, -6.4, 7.22], [-6.43, -10.43, 9.08], [-6.42, -7.13, 9.73], [-0.01, -9.63, 10.06], [0.0, -8.04, 11.98], [-6.42, -10.54, 12.46], [-6.42, -7.25, 12.93], [-8.56, -11.43, 14.82], [-8.53, -8.19, 15.33], [-6.42, -10.67, 15.84], [-6.47, -9.05, 17.78], [-8.53, -11.62, 18.19], [-0.02, -8.1, 18.78], [-1.83, -4.5, 33.85], [-1.8, -7.41, 32.18], [-7.52, -5.4, 32.78], [-4.61, -6.43, 30.57], [-1.66, -4.37, 30.68], [-7.51, -5.45, 28.84], [-1.79, -7.38, 28.81], [-1.77, -4.47, 27.09], [-4.62, -6.4, 27.09], [-1.77, -7.4, 25.36], [-7.53, -5.44, 25.4], [-4.55, -6.39, 23.71], [-1.81, -4.42, 23.62], [-7.36, -5.53, 22.13], [-1.62, -7.26, 21.61], [-4.36, -6.17, 20.54], [-4.68, -0.64, 33.85], [-4.66, -3.54, 32.18], [-1.81, -1.53, 32.78], [-7.46, -2.56, 30.57], [-4.51, -0.5, 30.68], [-1.8, -1.58, 28.84], [-4.64, -3.52, 28.81], [-4.62, -0.6, 27.09], [-7.48, -2.53, 27.09], [-4.68, -3.46, 25.36], [-1.8, -1.57, 25.34], [-7.46, -2.49, 23.45], [-4.76, -0.64, 23.47], [-1.85, -1.48, 21.89], [-4.71, -3.05, 20.66], [-0.02, -3.48, 20.06], [-7.54, -8.37, 33.85], [-7.51, -11.27, 32.18], [-4.67, -9.27, 32.78], [-1.75, -10.29, 30.57], [-7.37, -8.23, 30.68], [-4.66, -9.32, 28.84], [-7.5, -11.25, 28.81], [-7.48, -8.33, 27.09], [-1.77, -10.26, 27.09], [-7.53, -11.25, 25.34], [-4.67, -9.35, 25.36], [-1.82, -10.24, 23.58], [-7.58, -8.47, 23.57], [-4.75, -9.26, 21.95], [-7.41, -11.33, 21.53], [-2.0, -9.98, 20.18]], "largest_force_eV_per_A": 0.026}, "notes_on_the_results": {"warnings": ["The joined cell has rearranged, moving an atom of Pb in LaPb₃ by 1.5 Å, and another search could end elsewhere."]}, "run_times": ["structure search with the learned potential PET-MAD and D3 (108 atoms): 137 s on 16 vCPUs (AMD EPYC).", "r²SCAN+rVV10 relaxation of a slab in our DFT code, 7 runs (48 to 108 atoms): 72 to 724 s each on 16 vCPUs (Intel Xeon).", "r²SCAN+rVV10 single point of a slab in our DFT code, 3 runs (108 atoms): 176 to 193 s each on 60 vCPUs (Intel Xeon).", "r²SCAN+rVV10 single point of a slab in our DFT code, 4 runs (48 to 60 atoms): 70 to 119 s each on 16 vCPUs (Intel Xeon)."]}